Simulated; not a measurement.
{"formula": "BaCoPaO5", "space_group": "C2/c", "property": "effective masses", "method": {"name": "r²SCAN+U without spin–orbit coupling or phonons, as the bare bands' conductivity masses, averaged over each edge's carriers at 300 K", "program": "The DFT code and BoltzTraP2 26.3.1"}, "notes": ["A carrier's mass is the harmonic mean over directions.", "The distance to the next band is the least at one k-point, among the states within 0.1 eV of the edge.", "The moments are held in their order, which a real crystal may have lost at 300 K. Another order, even of nearly the same energy, can halve or double a heavy mass.", "Values are capped at 50 mₑ. A heavier mass is only rough, and the interpolation's noise can make it far too light.", "These masses can depend strongly on the U, and with the same U two codes differed by a quarter in one of our tests. Real carriers in such a crystal may hop as small polarons, which are left out.", "In reality an actinide's 5f bands are much changed by spin–orbit coupling and by correlation, which are left out, so the figures for any edge that is made of them are only a rough guide.", "Coordinates of k are in the reciprocal axes of the conventional cell.", "The remaining notes are on the crystal's structure and ground state.", "Few compounds of Pa have been made, so a missing competing phase is likelier than usual.", "In our tests on oxides, the gap in r²SCAN with a U missed measured ones by 0.5 eV on average, and was about as often too wide as too narrow.", "r²SCAN+U can choose the wrong magnetic order, or give one to a crystal that really has none."], "caution": "Some of these results are doubtful; see the notes after them.", "structure": {"cell": {"a": 7.189, "b": 10.002, "c": 7.959, "beta": 111.82}, "sites": [["Ba", "4e", 0, 0.3365, 0.25], ["Co", "4e", 0, 0.6835, 0.25], ["Pa", "4a", 0, 0, 0], ["O", "4e", 0, 0.0763, 0.25], ["O", "8f", 0.0908, 0.201, 0.6096], ["O", "8f", 0.1843, 0.4369, 0.9052]], "relaxed_in": "r²SCAN+U (U = 2.3 eV on Co)", "starting_structure": "a calculated one from the Alexandria database"}, "values": {"electron_mass_mₑ": 39, "electron_masses_by_direction_mₑ": {"along b": 22, "at 3° from a": 40, "at 3° from the normal to the ab plane": "over 50"}, "electron_density_of_states_mass_mₑ": 20, "effective_density_of_conduction_states_at_300_K_per_cm3": 2.3e+21, "conduction_bottom_at": "zone-boundary point k = (0, 1, 0)", "distance_to_the_next_conduction_band_of_its_spin_eV": 0.46, "hole_mass_mₑ": 5.3, "hole_masses_by_direction_mₑ": {"at 7° from [101]": 2.5, "along [10−1]": 11, "along b": 15}, "hole_density_of_states_mass_mₑ": 10, "effective_density_of_valence_states_at_300_K_per_cm3": 8.5e+20, "valence_top_at": "near k = (0.28, 0, 0.24)", "distance_to_the_next_valence_band_of_its_spin_eV": 0.27}, "ground_state": {"method": "r²SCAN+U", "program": "dft", "energy_above_hull_meV_per_atom": 92, "magnetic_order": "antiferromagnetic"}, "notes_on_the_results": {"notes": ["Electrons, whose edge lies at the zone-boundary point k = (0, 1, 0): 21.6 mₑ along b, 40.1 at 3° from a and 180 at 3° from the normal to the ab plane, with a harmonic mean of 39.1. Their density-of-states mass, with all bands and valleys, is 20.3 mₑ. At the edge's own wavevector, the next band of its spin lies 0.69 eV higher. Among the states within 0.1 eV of the edge, that vertical distance falls to about 0.46 eV.", "HSE06 puts the conduction bottom at zone-boundary point k = (0.5, 0.5, −0.5), so the electrons' masses may differ from these.", "The gap of these bands, 1.67 eV, is well under HSE06's, 3.00, but HSE06 can overstate the gaps of such compounds, so either may be the nearer."], "on_the_method": {"known_error": "We have no test on magnets or on bands as narrow as its electrons' and holes', whose masses depend strongly on the functional and the U, and whose real carriers often hop as small polarons."}}, "run_times": {"this_property": ["r²SCAN+U single point with band energies, 6 runs (16 atoms, 180 k-points, spin-polarised): from 47 s (bands at 1 k-point) to 3.8 min (bands at 296 k-points) on 16 vCPUs, summing to 10 min.", "BoltzTraP2, band interpolation and Boltzmann transport (16 atoms, 6 bands, 579 irreducible k-points): 9 s on 4 vCPUs (AMD EPYC).", "Together these used 2.8 vCPU-hours."]}}